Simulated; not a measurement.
{"material": "amorphous SiO₂/largely crystalline HfO₂ with an oxide layer of 75% Ba and 25% Nb", "family": "dipole layers between amorphous silica and largely crystalline hafnia", "design": {"dopant": "Nb", "codopant": "Ba", "share": 75}, "added_cations_1e14_per_cm2": {"Ba": 5.44, "Nb": 1.81}, "method": "Learned potentials made this structure. NEP89 quenched the two films, and PET-MAD relaxed them, and then, with every mass set to 25 u, melted the middle of the stack at 5000 K, held it at 3200 K for 4.5 ps, cooled it to 1400 K in 9 ps and then to 100 K, and relaxed it. r²SCAN at 500 eV (PAW, Γ point, dipole correction) then relaxed it for up to 12 steps, towards 0.12 eV/Å. Atoms tagged 0 stayed where the potentials put them, and those tagged 2 moved as one body. The undoped stacks' and crystalline oxides' values were calculated beforehand in the DFT code, with the same PAW files. A threshold shift is the vacuum step of a blank, which is the same stack with a layer of HfO₂, less this stack's.", "check_against_measurements": "This method missed its check: for six elements, differences between mean shifts were 0.32 V off, where 0.25 was allowed and predicting no change gives 0.44. That supports a large change's direction, and not its size. The other quantities are unchecked. No measured shift was compared for Ba. No measured shift was compared for Nb.", "limits": "There is no silicon channel, gate metal or fixed charge, and the layer was put at the interface by hand. The potentials have no explicit long-range electrostatics. PET-MAD's energies favour large dipoles more than r²SCAN's do, so it probably exaggerates differences between layers. The slab's free faces can set its gap. The melt's height is fixed by an assumed volume for each oxide, which the added thickness mostly repeats.", "note": "This is one small glass. Its step scatters from glass to glass by 0.6 to 1.2 V, depending on the layer, so only the mean of many is a prediction. A state's shares are as the DFT code divides it among the atoms, and another division would give other shares.", "zero_of_the_shifts": "The blank only adds HfO₂ to HfO₂, which should shift nothing, yet its vacuum step lies 0.26 ± 0.05 V from that of the stack with no layer, for an unknown cause. So the zero of these shifts is unsure by about that much, and those from the blank were mostly more negative than the measured ones.", "threshold_shift_of_all_cells_V": {"mean": -1.18, "standard_error": 0.075, "cells": 127, "mean_from_the_stack_with_no_layer": -0.92}, "r2SCAN": {"vacuum_step_hafnia_less_silica_eV": -0.913, "slab_gap_eV": 3.726, "highest_filled_state_shares": {"Si": 0.04, "O": 0.94, "Hf": 0.0, "Ba": 0.02, "Nb": 0.0}, "lowest_empty_state_shares": {"Si": 0.02, "O": 0.33, "Hf": 0.02, "Ba": 0.01, "Nb": 0.62}, "threshold_shift_V": -1.169, "largest_force_left_eV_per_angstrom": 0.984, "dopants": {"Ba": {"effective_coordination_number": 4.78, "oxygen_bond_angstrom": 2.638, "share_of_its_oxygens_on_Si": 0.64, "share_of_its_oxygens_on_Hf": 0.43}, "Nb": {"effective_coordination_number": 4.52, "oxygen_bond_angstrom": 1.895, "share_of_its_oxygens_on_Si": 0.44, "share_of_its_oxygens_on_Hf": 0.44}}, "Si_O_Si_bridges": 39, "oxygens_on_one_Si": 18, "O_O_bonds": 0}, "structure_from_the_learned_potentials": {"cell_angstrom": [10.5, 10.5, 30.0], "elements": "Si Si Si O O Si O Si O O O O O Si O Si O Si O O O Si O O Si O O O O O Si Si Si O Si Si O Si O O O O Si O Si O O O O O Si Si O O O Si Si O O O Si O O Si O O O O O O O O Hf O O O Hf O O O O O O O O O O O Hf Hf O O O O Hf O Hf Hf Hf Hf Hf O O O O Hf O Hf O Hf Hf O O O O Hf O O Hf O Hf Hf Hf O O Hf Hf O Hf Hf O O O O Hf O O O O O O O O O O O O Ba O O Nb O Ba Ba O Ba O Ba Ba O O Nb O", "tags": "1000001001111010101000100000111111001100000110100011111111101111011010001222122122122221111112211121212112121222112111222112211122122121112212211111111111111111111", "positions_angstrom": [[4.345, 6.016, 12.094], [4.351, 6.326, 8.964], [2.448, 8.462, 8.115], [2.838, 4.144, 6.275], [7.627, 9.33, 5.418], [5.653, 1.527, 7.865], [5.159, 0.785, 9.165], [7.677, 0.293, 6.112], [6.146, 0.677, 6.545], [0.03, 6.195, 14.725], [6.844, 8.031, 12.151], [3.931, 6.233, 10.516], [3.889, 7.24, 12.948], [7.079, 5.138, 6.218], [7.464, 10.268, 11.099], [1.261, 4.443, 6.525], [0.945, 5.155, 12.308], [0.442, 7.311, 6.466], [4.89, 9.468, 10.934], [1.574, 8.473, 6.732], [0.241, 3.421, 5.724], [9.214, 2.897, 6.04], [8.676, 5.974, 12.428], [8.537, 1.519, 5.381], [8.112, 7.9, 6.048], [5.745, 7.101, 8.806], [7.882, 7.853, 7.669], [10.353, 6.924, 7.917], [9.517, 3.979, 10.958], [10.115, 10.339, 11.836], [10.448, 7.691, 9.369], [9.063, 10.183, 10.686], [7.309, 6.576, 11.719], [10.465, 6.633, 10.595], [7.291, 6.694, 8.658], [4.309, 4.074, 6.954], [5.963, 10.25, 13.326], [6.147, 9.731, 17.573], [3.362, 9.729, 8.463], [4.557, 2.524, 7.266], [8.149, 4.062, 5.656], [8.451, 0.153, 7.53], [8.473, 1.536, 8.398], [9.379, 8.869, 9.738], [4.066, 10.368, 9.85], [7.405, 5.312, 7.81], [1.424, 8.401, 9.398], [3.285, 7.091, 8.03], [7.002, 2.208, 8.468], [9.685, 7.836, 5.613], [6.247, 9.532, 11.926], [0.074, 4.565, 15.086], [7.801, 6.51, 10.159], [3.561, 4.652, 12.618], [6.29, 0.586, 16.719], [2.899, 1.273, 12.315], [2.669, 10.024, 16.652], [9.17, 1.106, 9.784], [2.177, 0.107, 13.073], [4.376, 4.826, 8.388], [2.062, 4.167, 12.991], [6.013, 5.596, 12.035], [9.615, 3.571, 14.286], [9.994, 5.368, 11.52], [0.984, 4.418, 8.145], [3.052, 0.86, 10.691], [1.925, 2.652, 12.334], [9.368, 2.627, 7.638], [9.386, 8.846, 14.148], [7.318, 6.586, 5.483], [1.026, 5.926, 5.887], [5.529, 4.662, 6.028], [0.988, 9.865, 20.55], [3.832, 6.339, 22.796], [6.319, 1.093, 24.555], [3.832, 9.839, 22.798], [6.564, 2.845, 20.464], [6.361, 6.34, 22.599], [1.114, 6.335, 22.62], [0.386, 4.594, 20.987], [6.318, 4.591, 24.553], [3.519, 1.085, 24.616], [7.667, 8.023, 20.514], [8.759, 8.087, 24.619], [1.073, 4.586, 24.576], [6.319, 8.096, 24.549], [9.088, 2.832, 22.804], [7.542, 6.568, 15.292], [6.553, 9.864, 20.466], [1.154, 6.444, 20.486], [5.294, 6.524, 18.779], [6.654, 2.151, 14.811], [5.371, 4.588, 20.982], [6.361, 9.846, 22.594], [2.37, 6.336, 24.199], [4.272, 1.728, 13.042], [3.765, 7.864, 19.191], [9.242, 4.532, 18.462], [10.206, 1.084, 23.099], [6.143, 2.907, 16.703], [7.612, 9.837, 24.183], [1.238, 10.123, 15.953], [1.115, 9.837, 22.618], [7.568, 1.095, 20.218], [10.321, 2.94, 18.953], [2.37, 2.835, 24.199], [10.359, 9.606, 18.951], [10.203, 4.584, 23.101], [5.128, 8.059, 20.89], [7.611, 6.337, 24.186], [2.37, 9.836, 24.2], [9.088, 9.835, 22.802], [7.513, 9.503, 18.483], [2.341, 0.842, 20.479], [6.363, 2.835, 22.596], [1.076, 2.694, 20.489], [7.813, 6.316, 18.376], [5.098, 9.909, 18.886], [7.611, 2.834, 24.185], [3.519, 8.086, 24.615], [4.95, 4.589, 23.08], [6.403, 6.483, 16.974], [6.503, 6.218, 20.386], [1.116, 2.831, 22.617], [3.834, 2.838, 22.8], [9.12, 8.022, 19.048], [3.827, 1.432, 19.282], [4.323, 2.324, 15.825], [4.949, 8.09, 23.077], [4.951, 1.089, 23.079], [9.312, 8.132, 16.953], [1.074, 8.088, 24.576], [8.757, 4.584, 24.617], [10.334, 8.033, 20.968], [10.204, 8.087, 23.101], [2.898, 0.77, 17.693], [10.388, 1.08, 21.029], [1.676, 4.173, 14.591], [1.075, 1.088, 24.576], [8.761, 1.083, 24.618], [7.964, 3.406, 17.393], [9.089, 6.336, 22.807], [3.518, 4.588, 24.614], [5.472, 4.792, 16.517], [2.339, 8.331, 20.509], [5.485, 2.63, 18.688], [2.656, 6.168, 19.223], [10.486, 0.813, 14.131], [3.89, 10.194, 15.494], [5.119, 1.11, 20.945], [5.035, 0.987, 14.694], [2.742, 3.117, 19.438], [2.803, 4.434, 17.247], [1.585, 8.197, 12.799], [5.824, 8.384, 16.772], [9.223, 0.941, 17.739], [0.011, 4.528, 16.706], [0.907, 2.691, 9.692], [7.583, 3.235, 12.693], [7.827, 4.423, 20.102], [2.971, 8.667, 17.541], [9.186, 7.47, 15.262], [10.28, 6.316, 19.001]]}, "structure_after_r2SCAN": {"cell_angstrom": [10.5, 10.5, 30.0], "elements": "Si Si Si O O Si O Si O O O O O Si O Si O Si O O O Si O O Si O O O O O Si Si Si O Si Si O Si O O O O Si O Si O O O O O Si Si O O O Si Si O O O Si O O Si O O O O O O O O Hf O O O Hf O O O O O O O O O O O Hf Hf O O O O Hf O Hf Hf Hf Hf Hf O O O O Hf O Hf O Hf Hf O O O O Hf O O Hf O Hf Hf Hf O O Hf Hf O Hf Hf O O O O Hf O O O O O O O O O O O O Ba O O Nb O Ba Ba O Ba O Ba Ba O O Nb O", "tags": "1000001001111010101000100000111111001100000110100011111111101111011010001222122122122221111112211121212112121222112111222112211122122121112212211111111111111111111", "positions_angstrom": [[4.508, 5.732, 12.024], [4.351, 6.326, 8.964], [2.448, 8.462, 8.115], [2.838, 4.144, 6.275], [7.627, 9.33, 5.418], [5.653, 1.527, 7.865], [5.179, 0.749, 9.161], [7.677, 0.293, 6.112], [6.146, 0.677, 6.545], [0.138, 5.73, 14.671], [6.857, 7.794, 12.058], [3.979, 6.254, 10.531], [4.228, 6.786, 13.17], [7.079, 5.138, 6.218], [7.275, 10.021, 10.759], [1.261, 4.443, 6.525], [1.052, 4.969, 12.229], [0.442, 7.311, 6.466], [4.813, 9.253, 10.846], [1.574, 8.473, 6.732], [0.241, 3.421, 5.724], [9.214, 2.897, 6.04], [8.794, 5.803, 12.351], [8.537, 1.519, 5.381], [8.112, 7.9, 6.048], [5.745, 7.101, 8.806], [7.882, 7.853, 7.669], [10.353, 6.924, 7.917], [9.642, 3.878, 10.805], [9.462, 10.712, 12.092], [10.498, 7.654, 9.407], [8.907, 10.181, 10.703], [7.4, 6.35, 11.648], [10.581, 6.543, 10.565], [7.291, 6.694, 8.658], [4.309, 4.074, 6.954], [6.018, 10.003, 13.149], [6.304, 9.166, 17.312], [3.362, 9.729, 8.463], [4.557, 2.524, 7.266], [8.149, 4.062, 5.656], [8.451, 0.153, 7.53], [8.473, 1.536, 8.398], [9.507, 8.869, 9.908], [4.094, 10.292, 9.822], [7.405, 5.312, 7.81], [1.445, 8.401, 9.387], [3.285, 7.091, 8.03], [7.002, 2.208, 8.468], [9.685, 7.836, 5.613], [6.219, 9.257, 11.756], [0.278, 4.107, 14.99], [7.912, 6.459, 10.097], [3.65, 4.338, 12.351], [6.498, 0.031, 16.485], [2.745, 1.001, 12.259], [2.831, 9.255, 16.443], [9.141, 1.077, 9.777], [1.9, -0.215, 12.794], [4.376, 4.826, 8.388], [2.157, 3.917, 12.83], [6.144, 5.304, 11.831], [9.846, 3.097, 14.191], [10.116, 5.245, 11.427], [0.984, 4.418, 8.145], [3.07, 0.754, 10.642], [1.887, 2.425, 12.206], [9.368, 2.627, 7.638], [9.515, 8.354, 13.882], [7.318, 6.586, 5.483], [1.026, 5.926, 5.887], [5.529, 4.662, 6.028], [1.146, 9.297, 20.281], [3.983, 5.752, 22.539], [6.47, 0.505, 24.298], [3.983, 9.251, 22.541], [6.685, 2.256, 20.238], [6.513, 5.752, 22.341], [1.266, 5.748, 22.362], [0.51, 4.022, 20.686], [6.47, 4.003, 24.295], [3.671, 0.498, 24.359], [7.821, 7.42, 20.288], [8.91, 7.5, 24.361], [1.225, 3.998, 24.318], [6.47, 7.508, 24.291], [9.24, 2.245, 22.547], [7.628, 6.005, 14.968], [6.659, 9.26, 20.225], [1.316, 5.883, 20.248], [5.505, 5.963, 18.541], [6.677, 1.76, 14.636], [5.517, 4.005, 20.72], [6.512, 9.259, 22.337], [2.522, 5.749, 23.942], [4.059, 1.314, 13.149], [3.956, 7.247, 18.981], [9.473, 3.982, 18.31], [10.358, 0.497, 22.842], [6.332, 2.436, 16.534], [7.763, 9.25, 23.926], [1.462, 9.148, 15.637], [1.267, 9.25, 22.361], [7.704, 0.504, 20.005], [10.478, 2.339, 18.739], [2.522, 2.247, 23.941], [10.501, 9.016, 18.68], [10.355, 3.996, 22.844], [5.272, 7.537, 20.644], [7.763, 5.75, 23.928], [2.522, 9.249, 23.942], [9.24, 9.248, 22.545], [7.618, 8.898, 18.286], [2.516, 0.28, 20.258], [6.515, 2.248, 22.339], [1.261, 2.105, 20.232], [8.0, 5.713, 18.184], [5.222, 9.343, 18.591], [7.763, 2.246, 23.928], [3.67, 7.499, 24.358], [5.101, 4.001, 22.822], [6.633, 5.969, 16.732], [6.718, 5.59, 20.135], [1.267, 2.243, 22.359], [3.986, 2.25, 22.543], [9.272, 7.453, 18.808], [3.949, 0.814, 18.972], [4.435, 1.773, 15.902], [5.1, 7.503, 22.82], [5.103, 0.501, 22.822], [9.284, 7.577, 16.689], [1.226, 7.5, 24.319], [8.909, 3.996, 24.359], [10.488, 7.473, 20.719], [10.356, 7.499, 22.844], [2.87, -0.049, 17.542], [10.543, 0.497, 20.752], [1.888, 3.879, 14.449], [1.227, 0.501, 24.319], [8.913, 0.496, 24.36], [8.158, 2.901, 17.219], [9.24, 5.749, 22.549], [3.669, 4.001, 24.357], [5.671, 4.294, 16.315], [2.484, 7.771, 20.22], [5.65, 2.039, 18.478], [2.88, 5.544, 19.098], [10.471, 0.29, 14.333], [4.003, 9.648, 15.297], [5.243, 0.518, 20.673], [5.101, 0.557, 14.599], [2.87, 2.492, 19.079], [3.074, 3.991, 17.022], [2.0, 7.79, 13.284], [6.019, 7.837, 16.479], [9.21, 0.43, 17.787], [0.262, 3.985, 16.596], [0.992, 2.573, 9.571], [7.982, 2.676, 12.479], [7.981, 3.831, 19.911], [3.238, 7.867, 17.222], [9.232, 6.974, 14.976], [10.487, 5.795, 18.73]]}, "run_times": ["melt and quench of 2 cells with the learned potential PET-MAD, 64 runs (163 atoms): 2,901 to 10,385 s each on 4 vCPUs (AMD EPYC, Intel Xeon).", "r²SCAN relaxation, 127 runs (163 atoms): 127 to 1,508 s each on 16 vCPUs (AMD EPYC, Intel Xeon).", "HSE06 single point, 4 runs (163 atoms): 476 to 915 s each on 16 vCPUs (AMD EPYC, Intel Xeon)."]}